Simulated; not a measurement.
{"formula": "Cs2HfI6", "space_group": "Fm-3m", "property": "surface energy and band edges", "of": {"face": "(1 1 1)", "termination": "CsI3, with Hf at 1.65 Å beneath it as cut"}, "method": {"name": "r²SCAN+rVV10 on a slab, with HSE06 for the band edges that are marked so", "program": "dft", "known_error": "In our tests on ten faces, ionisation energies were on average 0.4 eV off in HSE06 and 0.8 in r²SCAN, and up to 1.1 and 1.7 too low (MgO), and seven faces' affinities 0.3 and 0.4 eV off on average, and up to 0.9 and 1.2; the surface energy is untested."}, "notes": ["The cut breaks 10.3 Cs–I (4.09 Å) bonds per nm², for the two new faces together.", "The slab is bare and stoichiometric. A learned potential (PET-OMat) chose its cut and starting positions, from which r²SCAN+rVV10 relaxed it, with its middle held. A reconstruction may have been missed.", "The remaining notes are on the crystal's structure and ground state.", "The gap of a halide in r²SCAN+rVV10 is typically 25 to 35% too narrow, by our tests.", "With spin–orbit coupling a gap in r²SCAN+rVV10 is usually too narrow, so it needn't be nearer the real one than the gap without."], "values": {"surface_energy_J_per_m2": 0.14, "ionisation_energy_eV": 5.75, "electron_affinity_eV": 3.34, "ionisation_energy_hse06_eV": 6.09, "electron_affinity_hse06_eV": 3.06, "gap_at_face_eV": 2.41, "tensile_surface_stress_averaged_over_directions_N_per_m": 0.0, "outer_atoms_move_out_from_slab_middle_A": {"I": 0.02, "Cs": -0.27}}, "structure": {"cell": {"a": 11.579}, "sites": [["Cs", "8c", 0.25, 0.25, 0.25], ["Hf", "4a", 0, 0, 0], ["I", "24e", 0.2456, 0, 0]], "relaxed_in": "r²SCAN+rVV10", "starting_structure": "a measured one from the Crystallography Open Database", "slab": {"atoms": 27, "thickness_A": 20.1, "surface_cell": {"a": 8.19, "b": 8.19, "gamma": 120.0}}}, "ground_state": {"method": "r²SCAN+rVV10", "program": "dft", "energy_above_hull_meV_per_atom": 0, "magnetic_order": "none"}, "notes_on_the_results": {"notes": ["The values leave out spin–orbit coupling, which takes the crystal's gap from 2.41 to 2.19 eV, and can move both band edges."]}, "run_times": {"this_property": ["The learned potential PET-OMat, first guess at the structure, which DFT may not use (9 atoms): 8 s on 4 vCPUs (Intel Xeon).", "The learned potential PET-OMat, screening and relaxations of candidate slabs, 3 runs (at most 128 atoms): from 47 s (1 face) to 2.6 min (7 faces) on 16 vCPUs, summing to 5.3 min.", "r²SCAN+rVV10 relaxation in a fixed cell, 6 runs (cell with vacuum): from 14 s (18 atoms, 4 k-points, 5 steps) to 68 s (54 atoms, 2 k-points, 5 steps) on 16 vCPUs (AMD EPYC), summing to 3.5 min.", "r²SCAN+rVV10 single point, 7 runs: from 9 s (9 atoms, 36 k-points) to 50 s (27 atoms, 4 k-points, cell with vacuum) on 4 vCPUs (AMD EPYC), summing to 3.1 min.", "r²SCAN+rVV10 single point, 5 runs (cell with vacuum): from 19 s (27 atoms, 6 k-points) to 74 s (54 atoms, 9 k-points) on 16 vCPUs (AMD EPYC), summing to 2.9 min.", "r²SCAN+rVV10 single point with band energies, 3 runs (cell with vacuum): from 24 s (27 atoms, 9 k-points, bands at 7 k-points) to 1.9 min (54 atoms, 9 k-points, bands at 9 k-points) on 16 vCPUs (AMD EPYC), summing to 3.7 min.", "r²SCAN+rVV10 single point with band energies, 2 runs (9 atoms, bands at 1 k-point): 6 s (3×3×3 k-mesh) and 6 s (16 k-points) on 4 vCPUs.", "HSE06 single point with band energies (9 atoms, 3×3×3 k-mesh, bands at 2 k-points): 15 s on 16 vCPUs (AMD EPYC).", "HSE06 single point, 3 runs (cell with vacuum): from 27 s (18 atoms, 4 k-points) to 2.4 min (36 atoms, 2 k-points) on 16 vCPUs (AMD EPYC), summing to 4.4 min.", "Together these used 5.6 vCPU-hours.", "These runs were for 3 cuts of its faces together."]}}